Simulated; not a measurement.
{"formula": "Cu4SnGe", "space_group": "Cmcm", "property": "orbital make-up of the electronic states", "method": {"name": "r²SCAN, with Löwdin's projections of the states", "program": "our DFT code", "known_error": "In our tests on 61 crystals, our DFT code and VASP agreed within 0.05 eV on a centre and 1 point on a share nine times in ten, but another choice of orbitals often changes a share by 10 to 60% of itself, and typically moves a centre by 0.1 eV, or by 0.3 for an early metal's d and 0.7 for a metal's p."}, "notes": ["Our DFT code projects the states on free atoms' orbitals, made orthogonal by Löwdin's method, and our own script averages over energy, so counts and shares are approximate.", "A shell's centre is the mean energy of the middle 80% of its filled states, over all its element's atoms, and its marks are the means around their 10% and 90% points. Its count includes its share of the bonds, so a formally empty shell has one too.", "Energies are from the Fermi level, and states are counted down to −12 eV, or −17 for Sn 5s, Sn 5p, Ge 4s and Ge 4p. A shell may have gaps between its marks, so its centre is a mean and needn't be a level. Weight in a distant band can pull a mark far out, and the centre too.", "Densities of states are of both spins, and are converged to about 5%, except beside narrow peaks and in dips. Those at the Fermi level are averaged over about 0.1 eV, so beside a steep edge they take in its tail.", "The rest of the states lies in shells that aren't named, such as most elements' outer s, or in no orbital, as between the atoms. Most metals' empty p shells aren't projected on, so their neighbours' counts and shares take in part of that weight.", "These states are calculated without spin–orbit coupling, which would split Sn 5p.", "The remaining notes are on the crystal's structure and ground state.", "r²SCAN puts grey tin, the reference for Sn, about 0.1 eV per atom too far below white tin, the metal (against the real difference in Mehl et al., arXiv:2010.07168). So a metal's formation energy can be about 0.1 eV too high for each Sn atom, as our fit to measured intermetallics also finds, with a wide scatter. That changes its energy above the hull only where elemental Sn is a competing phase."], "structure": {"cell": {"a": 3.79, "b": 17.827, "c": 5.113}, "sites": [["Cu", "4a", 0, 0, 0], ["Cu", "4c", 0, 0.4264, 0.25], ["Cu", "8f", 0, 0.1423, 0.5001], ["Sn", "4c", 0, 0.2728, 0.25], ["Ge", "4c", 0, 0.5722, 0.25]], "relaxed_in": "r²SCAN", "starting_structure": "a calculated one from the Alexandria database"}, "values": {"filled_shells": {"Cu 3d": {"electrons_per_atom": 9.7, "centre_eV": -3.47, "lower_mark_eV": -4.8, "upper_mark_eV": -2.3}, "Sn 5s": {"electrons_per_atom": 1.6, "centre_eV": -7.49, "lower_mark_eV": -10.4, "upper_mark_eV": -1.9}, "Sn 5p": {"electrons_per_atom": 2.9, "centre_eV": -3.69, "lower_mark_eV": -7.9, "upper_mark_eV": -0.7}, "Ge 4s": {"electrons_per_atom": 1.6, "centre_eV": -8.94, "lower_mark_eV": -11.4, "upper_mark_eV": -2.0}, "Ge 4p": {"electrons_per_atom": 3.3, "centre_eV": -4.04, "lower_mark_eV": -7.2, "upper_mark_eV": -0.6}}, "states_at_the_fermi_level_per_eV_per_atom": 0.33, "mean_states_per_eV_per_atom_in_ranges_from_the_fermi_level": {"−1.5 to 0 eV": 0.37, "−0.3 to 0 eV": 0.33, "0 to 0.3 eV": 0.29, "0 to 1.5 eV": 0.27}, "shares_at_the_fermi_level_percent": {"Ge 4p": 28, "Cu 3d": 24, "Sn 5p": 21, "Sn 5s": 5, "Ge 4s": 4, "the rest": 18}, "states_at_the_fermi_level_per_eV_per_atom_of_its_element": {"Cu 3d": 0.12, "Sn 5s": 0.094, "Sn 5p": 0.42, "Ge 4s": 0.085, "Ge 4p": 0.55}}, "ground_state": {"method": "r²SCAN", "program": "our DFT code", "energy_above_hull_meV_per_atom": 34, "magnetic_order": "none"}, "notes_on_the_results": {"notes": ["Within 1.5 eV of the Fermi level the density of states, per eV and atom and averaged over about 0.1 eV, is highest (0.46) at −1.30 eV. Within 1.5 eV of the Fermi level it is lowest (0.24) at +0.70 eV."]}, "run_times": {"this_property": ["Our DFT code, r²SCAN single point with density of states (12 atoms, 700 k-points, 4,212-point k-mesh for the density of states): 78 s on 16 vCPUs (AMD EPYC)."]}}